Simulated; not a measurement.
{"material": "amorphous Ca₂Nb₂O₇ on 4H-SiC", "family": "amorphous insulators on GaN and silicon carbide", "design": {"channel": "4H-SiC", "host": "Nb", "guest": "Ca", "share": 0.5, "nitrogen": 0}, "what": "one cell of amorphous Ca₂Nb₂O₇", "formula": "Ca18Nb18O63", "method": "Quenched from the melt with the learned potential PET-MAD, which also gave the vibrations, and relaxed with its cell in r²SCAN (our DFT code). The gap with vibrations is from one snapshot, so its difference from the gap at rest is noisy. A gap is at Γ. It passes over one filled level for every 20 anions, and up to as many empty ones that are spread over fewer than ten atoms. The number of empty levels that are passed over is 0 in r²SCAN, 0 in HSE06, and in dielectric-dependent PBE0 0 at rest and 2 in the snapshot. So those four gaps may not all end on the same level. With no empty level passed over in each, and the same filled ones, the gaps would be 3.76, 4.83, 5.88 and 5.74 eV. Our DFT code is version 0.2.0, and VASP is version 6.6.1, in our patched build r10. PET-MAD gives forces in two ways, as the gradient of its energy and by a quicker direct prediction, which needn't agree with it. This cell was quenched with the gradient, and the glasses in the method's own check against measurements with the direct forces. The optical permittivity is from r²SCAN in VASP.", "check_against_measurements": {"summary": "Barriers for holes were compared with 18 photoemission values from three groups, mostly of simple oxides on GaN. A change of insulator within one group's values was 0.63 eV off, against 1.03 eV for predicting no change, but among the metal oxides alone it was hardly better than predicting no change. Barriers for electrons failed the same check (1.6 eV off, no better than no change), and oxynitrides, the interface's own dipole and the other properties are unchecked.", "properties": {"barrier for holes": {"bar": "missed, with an error in a change of 0.63 eV, where 0.5 was allowed and predicting no change gives 1.03", "least_change_taken_as_resolved": "0.65 eV"}}, "failed": {"barrier for electrons": "an error in a change of 1.63 eV, against a bar of 0.50 and 1.60 for predicting no change"}}, "known_limit": "Against 12 measured cases on GaN and SiC, ten of this method's conduction edges were within about 0.8 eV, as often high as low. MgO's was about 3 eV too low, and that of an oxide of Al and Ti 1.5 eV too high. So a change in the barrier for electrons between insulators was no better than predicting none.", "caveats": ["By our own rule, a cell is partly crystallised if its cations' strongest Bragg peak is over half a perfect crystal's. Glassy ones have 0.15 to 0.4 of it, and some lie between.", "The hybrid's gaps of these glasses can miss those of real films by about 2 eV either way. Silica's is 9.9 eV against a measured 8.9 (Afanas'ev and Stesmans, 2000), and MgO's barriers on GaN are 2.3 eV for holes and 0.1 for electrons, against a measured 1.2 and 2.8 (Supardan and colleagues, 2019)."], "quench_ps": 14.1, "partly_crystallised": false, "density_g_cm3": 3.839, "optical_permittivity_zz": 3.565, "gap_ev": {"r2scan": 3.764, "hse06": 4.831, "dielectric_dependent_pbe0": 5.879, "dielectric_dependent_pbe0_with_vibrations": 5.999}, "cations": {"Ca": {"anions_around": 6.389, "median_bond_angstrom": 2.369}, "Nb": {"anions_around": 5.5, "median_bond_angstrom": 1.921}}, "largest_force_left_ev_angstrom": 0.068, "structure_from_learned_potential": {"lattice_angstrom": [[11.402, 0.0, 0.0], [0.0, 11.402, 0.0], [0.0, 0.0, 11.402]], "sites_fractional": [["Ca", 0.0935, 0.2472, 0.5356], ["Ca", 0.8419, 0.8052, 0.9301], ["Ca", 0.3801, 0.57, 0.0237], ["Nb", 0.551, 0.8108, 0.9951], ["Nb", 0.0383, 0.4812, 0.3613], ["O", 0.6916, 0.1746, 0.485], ["O", 0.4811, 0.5697, 0.4514], ["Ca", 0.746, 0.0717, 0.1611], ["O", 0.4325, 0.3058, 0.3336], ["O", 0.3528, 0.0226, 0.6664], ["O", 0.1771, 0.4164, 0.4187], ["O", 0.4477, 0.9026, 0.9082], ["O", 0.5477, 0.4722, 0.7244], ["Ca", 0.4981, 0.962, 0.2445], ["O", 0.0299, 0.9908, 0.2933], ["O", 0.215, 0.731, 0.9775], ["O", 0.3578, 0.3628, 0.0622], ["O", 0.0873, 0.639, 0.4137], ["Nb", 0.6283, 0.3442, 0.6743], ["O", 0.2726, 0.2903, 0.6516], ["Nb", 0.5349, 0.1922, 0.4051], ["O", 0.3025, 0.9903, 0.2235], ["Ca", 0.421, 0.8907, 0.5304], ["O", 0.4028, 0.2142, 0.8405], ["Nb", 0.2032, 0.4061, 0.758], ["O", 0.8809, 0.5722, 0.3677], ["Nb", 0.806, 0.2682, 0.4133], ["Nb", 0.7958, 0.2549, 0.8986], ["O", 0.6689, 0.8765, 0.8488], ["O", 0.5369, 0.7746, 0.6449], ["O", 0.9529, 0.3581, 0.4403], ["O", 0.7578, 0.9669, 0.3461], ["O", 0.7551, 0.3974, 0.5791], ["O", 0.7062, 0.3621, 0.331], ["O", 0.0664, 0.4553, 0.2063], ["Nb", 0.3282, 0.2189, 0.9904], ["Nb", 0.9198, 0.718, 0.4646], ["O", 0.6946, 0.204, 0.016], ["O", 0.8654, 0.1674, 0.2991], ["O", 0.761, 0.4155, 0.8303], ["Nb", 0.4683, 0.6488, 0.3086], ["O", 0.5198, 0.2963, 0.5577], ["O", 0.1088, 0.9593, 0.0924], ["O", 0.2112, 0.7377, 0.7219], ["Ca", 0.053, 0.1396, 0.9364], ["Ca", 0.5554, 0.3153, 0.1474], ["Nb", 0.9877, 0.8627, 0.1572], ["O", 0.2416, 0.0724, 0.9042], ["Ca", 0.7971, 0.6491, 0.1885], ["O", 0.2658, 0.7732, 0.4978], ["O", 0.6225, 0.616, 0.2677], ["Ca", 0.9924, 0.4798, 0.0204], ["O", 0.1874, 0.1934, 0.1103], ["O", 0.7711, 0.9099, 0.6429], ["O", 0.2693, 0.5384, 0.6119], ["O", 0.0155, 0.8573, 0.841], ["O", 0.921, 0.1231, 0.5178], ["Nb", 0.1719, 0.078, 0.2324], ["Nb", 0.898, 0.0051, 0.4028], ["Nb", 0.6795, 0.5531, 0.9355], ["O", 0.9575, 0.8819, 0.505], ["O", 0.6152, 0.9412, 0.0796], ["O", 0.875, 0.1243, 0.838], ["O", 0.4413, 0.1336, 0.0623], ["O", 0.779, 0.69, 0.5393], ["Ca", 0.8883, 0.5271, 0.7053], ["Nb", 0.6862, 0.7936, 0.7061], ["Ca", 0.261, 0.3652, 0.2379], ["O", 0.5721, 0.4647, 0.0131], ["O", 0.4439, 0.7638, 0.1111], ["O", 0.5949, 0.1495, 0.2586], ["O", 0.529, 0.6586, 0.8983], ["O", 0.7605, 0.6616, 0.7916], ["O", 0.6574, 0.217, 0.7761], ["O", 0.9152, 0.7908, 0.2989], ["O", 0.1786, 0.2984, 0.88], ["O", 0.2797, 0.523, 0.8439], ["O", 0.3564, 0.5558, 0.2281], ["Ca", 0.3703, 0.4107, 0.4989], ["Ca", 0.4221, 0.6297, 0.7332], ["Ca", 0.6825, 0.5357, 0.4425], ["Nb", 0.1784, 0.667, 0.5675], ["O", 0.0594, 0.4166, 0.6869], ["O", 0.9312, 0.2972, 0.9799], ["O", 0.4575, 0.0576, 0.4296], ["O", 0.9759, 0.723, 0.076], ["O", 0.0181, 0.5932, 0.8587], ["O", 0.8695, 0.9373, 0.0837], ["Ca", 0.9427, 1.0, 0.6882], ["Ca", 0.2922, 0.9062, 0.0271], ["O", 0.114, 0.1148, 0.6996], ["Ca", 0.5618, 0.0713, 0.8974], ["O", 0.0046, 0.6744, 0.6083], ["Nb", 0.1124, 0.7258, 0.8553], ["Nb", 0.2724, 0.1295, 0.7437], ["O", 0.8043, 0.5187, 0.0381], ["O", 0.6991, 0.7086, 0.0253], ["O", 0.4644, 0.8048, 0.3547], ["O", 0.1803, 0.1759, 0.3579]]}, "structure_after_r2scan": {"lattice_angstrom": [[11.644, -0.009, -0.112], [-0.009, 11.055, 0.066], [-0.112, 0.066, 11.433]], "sites_fractional": [["Ca", 0.0979, 0.2472, 0.5318], ["Ca", 0.8319, 0.8246, 0.931], ["Ca", 0.3783, 0.5708, 0.0178], ["Nb", 0.5509, 0.8102, 0.9939], ["Nb", 0.0392, 0.487, 0.3574], ["O", 0.6941, 0.1791, 0.4964], ["O", 0.4791, 0.5725, 0.4479], ["Ca", 0.7467, 0.0765, 0.1616], ["O", 0.4372, 0.3131, 0.3318], ["O", 0.356, 0.0158, 0.6737], ["O", 0.1774, 0.4222, 0.4141], ["O", 0.444, 0.9054, 0.914], ["O", 0.5825, 0.4792, 0.7481], ["Ca", 0.4993, 0.9709, 0.2411], ["O", 0.0293, 0.9989, 0.2916], ["O", 0.2127, 0.7262, 0.9796], ["O", 0.3528, 0.3625, 0.0611], ["O", 0.0839, 0.6485, 0.4119], ["Nb", 0.6433, 0.3447, 0.676], ["O", 0.273, 0.2868, 0.6524], ["Nb", 0.5461, 0.2042, 0.4053], ["O", 0.3039, 0.9839, 0.234], ["Ca", 0.421, 0.8942, 0.5268], ["O", 0.3956, 0.2125, 0.8441], ["Nb", 0.2051, 0.4039, 0.757], ["O", 0.8796, 0.5749, 0.3638], ["Nb", 0.8092, 0.2728, 0.4238], ["Nb", 0.8014, 0.2423, 0.9018], ["O", 0.6583, 0.8812, 0.8448], ["O", 0.5397, 0.7721, 0.6375], ["O", 0.9574, 0.3619, 0.4388], ["O", 0.7575, 0.9674, 0.3468], ["O", 0.7672, 0.3988, 0.5804], ["O", 0.7017, 0.3625, 0.3416], ["O", 0.0637, 0.4604, 0.2029], ["Nb", 0.3208, 0.2148, 0.9905], ["Nb", 0.9146, 0.7185, 0.465], ["O", 0.6892, 0.1981, 0.009], ["O", 0.8602, 0.174, 0.3024], ["O", 0.7797, 0.4017, 0.8273], ["Nb", 0.4678, 0.6518, 0.3021], ["O", 0.5295, 0.32, 0.5581], ["O", 0.116, 0.9485, 0.0997], ["O", 0.1898, 0.7399, 0.7239], ["Ca", 0.0467, 0.1053, 0.9548], ["Ca", 0.5453, 0.3139, 0.1417], ["Nb", 0.9859, 0.8639, 0.1576], ["O", 0.2363, 0.0634, 0.9061], ["Ca", 0.7917, 0.6426, 0.1831], ["O", 0.2572, 0.7866, 0.505], ["O", 0.6197, 0.6184, 0.2648], ["Ca", 0.9813, 0.467, 0.0205], ["O", 0.1885, 0.1886, 0.1135], ["O", 0.7729, 0.9133, 0.6458], ["O", 0.2726, 0.5436, 0.6096], ["O", 0.0091, 0.864, 0.8502], ["O", 0.9193, 0.1279, 0.5164], ["Nb", 0.1763, 0.0747, 0.2404], ["Nb", 0.8972, 0.0088, 0.397], ["Nb", 0.6751, 0.5481, 0.926], ["O", 0.9566, 0.8853, 0.5049], ["O", 0.6217, 0.9382, 0.0807], ["O", 0.8769, 0.1107, 0.8378], ["O", 0.4331, 0.127, 0.0661], ["O", 0.7764, 0.6934, 0.5375], ["Ca", 0.894, 0.5251, 0.7059], ["Nb", 0.685, 0.7959, 0.704], ["Ca", 0.2594, 0.369, 0.2358], ["O", 0.5697, 0.4601, 0.005], ["O", 0.4489, 0.7594, 0.1118], ["O", 0.5981, 0.1539, 0.2591], ["O", 0.526, 0.6606, 0.8938], ["O", 0.7624, 0.6641, 0.7901], ["O", 0.6603, 0.2082, 0.7705], ["O", 0.9114, 0.8001, 0.2971], ["O", 0.1748, 0.2933, 0.8783], ["O", 0.2912, 0.5192, 0.838], ["O", 0.355, 0.5577, 0.224], ["Ca", 0.3659, 0.4117, 0.494], ["Ca", 0.4335, 0.6197, 0.7254], ["Ca", 0.6762, 0.5396, 0.4437], ["Nb", 0.1742, 0.6712, 0.5681], ["O", 0.0663, 0.4205, 0.6797], ["O", 0.9292, 0.2718, 0.9976], ["O", 0.4676, 0.0681, 0.4342], ["O", 0.9625, 0.7238, 0.074], ["O", 0.0216, 0.5845, 0.8622], ["O", 0.8823, 0.959, 0.0785], ["Ca", 0.9455, 0.9992, 0.6835], ["Ca", 0.2962, 0.8997, 0.0373], ["O", 0.1188, 0.1034, 0.6863], ["Ca", 0.5554, 0.0762, 0.8937], ["O", 0.9999, 0.6687, 0.6044], ["Nb", 0.1046, 0.7273, 0.862], ["Nb", 0.2682, 0.1203, 0.7453], ["O", 0.7965, 0.5076, 0.0322], ["O", 0.6979, 0.7056, 0.0171], ["O", 0.4594, 0.8102, 0.3517], ["O", 0.1899, 0.1782, 0.362]]}, "run_times": ["r²SCAN and HSE06 on the channel's crystal in our DFT code (8 atoms): 8 s on 16 vCPUs (Intel Xeon).", "melt and quench of the insulator on the channel with PET-MAD, 10 runs (279 atoms): 787 to 3,043 s each on 16 vCPUs (AMD EPYC, Intel Xeon).", "r²SCAN relaxation of the stack in our DFT code, 10 runs (375 atoms): 302 to 831 s each on 16 vCPUs (Intel Xeon).", "melt, quench and vibrations of the glass with PET-MAD, on its energy's gradient, 6 runs (99 atoms): 2,931 to 3,126 s each on 4 vCPUs (AMD EPYC).", "r²SCAN relaxation of the glass in our DFT code, 6 runs (99 atoms): 154 to 1,970 s each on 16 vCPUs (AMD EPYC, Intel Xeon).", "levels of the glass in our DFT code, once with HSE06 and twice with dielectric-dependent PBE0, 6 runs (99 atoms): 512 to 617 s each on 16 vCPUs (Intel Xeon)."]}